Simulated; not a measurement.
{"formula": "PdSe2", "space_group": "Pbca", "property": "Seebeck coefficient against doping and temperature", "of": {"carriers": "electrons"}, "method": {"name": "Boltzmann equation at a constant relaxation time, on r²SCAN's bands with spin–orbit coupling and without rVV10", "program": "The DFT code and BoltzTraP2 26.3.1", "known_error": "In our tests on six undoped semimetals at 300 K, it had the wrong sign in four, and missed the measured coefficients by 9 to 177 μV/K. In our tests on 18 doped crystals with gaps under 1 eV in r²SCAN, it missed 76 measured coefficients by 24 μV/K in the median, and nine in ten by under 100."}, "notes": ["BoltzTraP2 interpolated the bands from 437 k-points that symmetry leaves distinct, and misses further points near the edges by about 2 meV.", "Each mass is that of one parabolic band with as many electrons and the same conductivity or Seebeck coefficient. Those are of the electrons alone, and count the undoped crystal's own among them.", "The values without an axis are for grains of all orientations side by side.", "While one sign of carrier conducts, the coefficient depends on how the relaxation time changes with energy, and not on its length. The second set of values has scattering in proportion to the density of states, which in doped crystals missed measurements by more, nearly always falling short, and sometimes had the wrong sign. Among undoped semimetals it had the measured sign in CoSi, NbP, NbAs and TaAs, but on r²SCAN's bands not in Fe₂VAl.", "Doping only moves the Fermi level in the static crystal's bands, which is crude at 10²¹ per cm³. Phonon drag and polarons are left out, and whether the crystal can be so doped or so heated isn't calculated.", "The remaining notes are on the crystal's structure and ground state.", "A real form can lie above another if it is made at high pressure or temperature. DFT can also misrank two forms, as r²SCAN puts rutile above anatase, and hcp Co above bcc."], "caution": "Some of these results are doubtful; see the notes after them.", "values": {"net_doping_per_cm3": [1e+18, 1e+19, 1e+20, 1e+21], "seebeck_coefficient_microvolt_per_K": {"300 K": [-45, -66, -111, -35], "600 K": [-39, -48, -109, -79], "900 K": [-26, -31, -74, -114]}, "seebeck_coefficient_with_scattering_by_density_of_states_microvolt_per_K": {"300 K": [-33, -45, -65, 8], "600 K": [-3, -9, -45, 3], "900 K": [27, 25, 3, -9]}, "seebeck_coefficient_by_axis_microvolt_per_K": {"a": {"300 K": [-165, -166, -119, -26], "600 K": [-147, -150, -153, -70], "900 K": [-125, -128, -146, -111]}, "b": {"300 K": [-154, -158, -121, -40], "600 K": [-155, -158, -164, -80], "900 K": [-143, -146, -162, -113]}, "c": {"300 K": [106, 88, -74, -36], "600 K": [109, 103, 24, -95], "900 K": [106, 103, 70, -119]}}, "conductivity_over_relaxation_time_1e18_per_ohm_m_s": {"300 K": [2.9, 3.1, 7.1, 43], "600 K": [7.1, 7.1, 9.1, 40], "900 K": [12, 12, 13, 34]}, "conductivity_over_relaxation_time_by_axis_1e18_per_ohm_m_s": {"a": {"300 K": [2.2, 2.5, 7.5, 40], "600 K": [5.2, 5.4, 8.5, 37], "900 K": [8.2, 8.3, 10, 32]}, "b": {"300 K": [2.8, 3.2, 9.4, 67], "600 K": [6.8, 7.1, 11, 60], "900 K": [11, 11, 14, 50]}, "c": {"300 K": [3.8, 3.5, 4.2, 22], "600 K": [9.2, 8.9, 7.5, 22], "900 K": [16, 16, 14, 21]}}, "undoped_seebeck_coefficient_microvolt_per_K": {"300 K": -42, "600 K": -37, "900 K": -26}, "undoped_seebeck_coefficient_with_scattering_by_density_of_states_microvolt_per_K": {"300 K": -31, "600 K": -2, "900 K": 27}, "undoped_seebeck_coefficient_by_axis_microvolt_per_K": {"a": {"300 K": -164, "600 K": -146, "900 K": -124}, "b": {"300 K": -153, "600 K": -154, "900 K": -143}, "c": {"300 K": 108, "600 K": 109, "900 K": 106}}, "undoped_conductivity_over_relaxation_time_1e18_per_ohm_m_s": {"300 K": 2.9, "600 K": 7.0, "900 K": 12}, "undoped_conductivity_over_relaxation_time_by_axis_1e18_per_ohm_m_s": {"a": {"300 K": 2.1, "600 K": 5.1, "900 K": 8.2}, "b": {"300 K": 2.8, "600 K": 6.8, "900 K": 11}, "c": {"300 K": 3.8, "600 K": 9.2, "900 K": 16}}, "undoped_carriers_of_each_sign_per_cm3": {"300 K": 2.4e+19, "600 K": 6.6e+19, "900 K": 1.3e+20}, "fermi_level_above_the_conduction_band_bottom_eV": {"300 K": [0.01, 0.01, 0.07, 0.28], "600 K": [0.0, 0.01, 0.05, 0.25], "900 K": [-0.01, -0.01, 0.03, 0.21]}, "conductivity_mass_in_electron_masses": {"300 K": [0.4, 0.4, 0.42, 0.65], "600 K": [0.47, 0.47, 0.48, 0.71], "900 K": [0.6, 0.6, 0.61, 0.84]}, "seebeck_mass_in_electron_masses": {"300 K": [0.97, 0.98, 1.0, 1.2], "600 K": [1.1, 1.1, 1.1, 1.4], "900 K": [1.2, 1.2, 1.2, 1.5]}, "highest_power_factor_over_relaxation_time_1e10_W_per_m_K2_s": {"300 K": 9.3, "600 K": 25, "900 K": 44}, "doping_at_that_power_factor_per_cm3": {"300 K": 2e+20, "600 K": 1e+21, "900 K": 1e+21}, "seebeck_coefficient_at_that_power_factor_microvolt_per_K": {"300 K": -94, "600 K": -79, "900 K": -114}, "with_a_coefficient_of_at_least_100_microvolt_per_K": {"highest_power_factor_over_relaxation_time_1e10_W_per_m_K2_s": {"300 K": 9.2, "600 K": 24}, "doping_at_that_power_factor_per_cm3": {"300 K": 1e+20, "600 K": 5e+20}, "seebeck_coefficient_at_that_power_factor_microvolt_per_K": {"300 K": -101, "600 K": -100}}, "overlap_of_these_bands_eV": 0.01}, "structure": {"cell": {"a": 5.772, "b": 5.898, "c": 7.707}, "sites": [["Pd", "4a", 0, 0, 0], ["Se", "8c", 0.1116, 0.1186, 0.4063]], "relaxed_in": "r²SCAN+rVV10", "starting_structure": "a measured one from the Crystallography Open Database"}, "ground_state": {"method": "r²SCAN+rVV10", "program": "dft", "energy_above_hull_meV_per_atom": 9, "magnetic_order": "none"}, "notes_on_the_results": {"notes": ["The undoped crystal's own electrons and holes change the coefficient by 10 μV/K or more up to 10²⁰ per cm³ at 300 K, up to 10²⁰ at 600 K and up to 10²⁰ at 900 K, and the second set's often at heavier doping and lower temperature too. Those values hang on the overlap, and on giving electrons and holes the same relaxation time. r²SCAN can close a real gap. HSE06 gives these bands a gap of 0.57 eV.", "The bands have an overlap of 0.01 eV, against a gap or overlap of under 0.05 eV without spin–orbit coupling. A narrow gap or an overlap can change much with the method, and these results with it.", "Within 0.3 eV of their bottom, the conduction bands have minima at a point near k = (0.36, 0.43, 0) (4 valleys). Here k is in the reciprocal axes of the conventional cell. Valleys with a barrier of under 15 meV between them count as one.", "If the real crystal has a gap, even HSE06 may leave it too narrow or closed, since the structure was relaxed without one, which can move the bonds that set it.", "The undoped values hang on the overlap, and the coefficient above all on the assumption that electrons and holes have the same relaxation time. At 900 K the two sets disagree even in its sign, so the bands alone don't settle it.", "The highest power factor is sought among the dopings of 10¹⁷ to 10²¹ per cm³ that give the coefficient the carriers' own sign, and leave the Fermi level within 0.5 eV of the overlap. At 600 and 900 K it is still rising at one of those limits. At 300 and 600 K its coefficient is under 100 μV/K in size, so the carriers' own conduction of heat would leave a poor thermoelectric.", "The remaining notes are on the crystal's structure and ground state.", "The crystal lies 9 meV per atom above another structure of this formula, one built by analogy with a form of PtSe₂, in space group P-3m1.", "The ground state's bands, in r²SCAN+rVV10, touch or overlap only slightly, and that functional can close a real gap."]}, "run_times": {"this_property": ["r²SCAN single point, 2 runs (12 atoms): 6 s (36 k-points) and 16 s (150 k-points) on 4 vCPUs (Intel Xeon).", "r²SCAN single point (12 atoms, 350 k-points): 7 s on 16 vCPUs (AMD EPYC).", "r²SCAN single point with band energies, 2 runs (12 atoms, 200 k-points): 15 s (bands at 149 k-points) and 47 s (bands at 513 k-points) on 16 vCPUs.", "r²SCAN single point with band energies (12 atoms, 200 k-points, bands at 20 k-points): 27 s on 4 vCPUs (Intel Xeon).", "r²SCAN+SOC single point with band energies, 5 runs (12 atoms, 200 k-points): from 80 s (bands at 36 k-points) to 5.5 min (bands at 116 k-points) on 16 vCPUs, summing to 18 min.", "BoltzTraP2, band interpolation and Boltzmann transport (12 atoms, 9 bands, 437 irreducible k-points): 10 s on 4 vCPUs (Intel Xeon).", "BoltzTraP2, band interpolation and search for valleys (12 atoms, 9 bands, 437 irreducible k-points): 8 s on 4 vCPUs (Intel Xeon).", "Together these used 5.2 vCPU-hours."]}}